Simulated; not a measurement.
{"formula": "Na4PaHf3S8", "space_group": "R-3m", "property": "magnetic ground state among collinear orders", "method": {"name": "r²SCAN", "program": "dft", "known_error": "On compounds of Ce, Yb and the actinides in our tests, it told rightly whether a magnet has a net moment or is an antiferromagnet in 29 of 41, and gave moments to 30 of 43 that have no magnetic order. Its competing phases and elements may have used any of our builds. Put on one zero, their energies agreed within 0.13 meV per atom in nine of ten, but about one magnetic run in fifty ended in another state."}, "notes": ["The moments are spins alone, and a site's is that within a sphere whose radius is about 0.4 of its atom's shortest bond.", "The values with spin–orbit coupling rest on a further run, with no atom moved and the spins started along c. All the others leave it out.", "Few compounds of Pa have been made, so a missing competing phase is likelier than usual.", "A partly filled 5f shell has several states in r²SCAN, and a calculation can end in one that is up to 0.1 eV per atom above the lowest, with another gap and another ranking of the magnetic orders. In our tests, r²SCAN's volumes for metals with moments on uranium, plutonium or americium ran from 6% too small to 15% too large.", "DFT can miss strong correlation in the 5f bands of protactinium, so the real states at the Fermi level may be quite different.", "r²SCAN can give a metal moments that are too large, or that the real one lacks, and can choose the wrong order."], "caution": "Some of these results are doubtful; see the notes after them.", "values": {"magnetic_order": "antiferromagnetic", "kind_of_order_is_decided_in_this_method": true, "net_moment_μB_per_formula_unit": 0.0, "site_moments_μB": {"Pa": [0.84, -0.84], "Hf": [0.11, -0.11]}, "with_spin_orbit": {"sizes_of_spin_moments_μB": {"Pa": 0.7}}, "without_it_on_the_same_k_points": {"sizes_of_spin_moments_μB": {"Pa": 0.83}}, "list_of_orders": [{"order": "the ground state's order (spins opposed in none of the Pa–Pa pairs at 7.40 Å and all at 8.03 Å)", "energy_meV_per_magnetic_atom": -1.8}, {"order": "parallel spins", "energy_meV_per_magnetic_atom": 0}, {"order": "parallel spins (0.3 to 0.8 μB on Pa)", "energy_meV_per_magnetic_atom": 33}, {"order": "spins opposed in 1/3 of the Pa–Pa pairs at 7.40 Å and 5/6 at 8.03 Å", "energy_meV_per_magnetic_atom": 45}]}, "structure": {"cell": {"a": 7.403, "c": 20.393}, "sites": [["Na", "3a", 0, 0, 0], ["Na", "9e", 0.5, 0, 0], ["Pa", "3b", 0, 0, 0.5], ["Hf", "9d", 0.5, 0, 0.5], ["S", "6c", 0, 0, 0.2396], ["S", "18h", 0.1595, 0.8405, 0.0903]], "relaxed_in": "r²SCAN", "starting_structure": "a calculated one from the Alexandria database"}, "ground_state": {"method": "r²SCAN", "program": "dft", "energy_above_hull_meV_per_atom": 53}, "notes_on_the_results": {"notes": ["By their coarse meshes of k-points, the list's energies can be several meV off.", "The moments on protactinium are the spins alone, without the orbital moment, which opposes the spin and is usually as large or larger. The real moments on protactinium, and their order, may be quite different, and in many such metals they vanish.", "Spins are parallel out to 7.40 Å, and opposed in all of the Pa–Pa pairs at 8.03 Å and in all at 10.92 Å. The spins form alternating (001) layers, 6.8 Å apart. With its spins parallel, the net moment is 1.89 μB per formula unit, which counts the spin outside the spheres too.", "This is the lowest state found from eight collinear starts. The list's distances and energies, per Pa, are from rougher runs with fewer k-points, on the structure relaxed from parallel spins. With the full k-points, and relaxed only where that promised a gain, this state lies 7.7 meV per Pa below parallel spins. Relaxing this order promised next to no gain, so its structure is the one to which the parallel start relaxed. The list leaves out further states, from +93 up."]}}